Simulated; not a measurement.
{"formula": "Ba3Al4O9", "space_group": "P-1", "property": "point defect", "of": {"defect": "O vacancy", "site": ["O", "2i", 0.0386, 0.7902, 0.371]}, "method": {"name": "r²SCAN supercell at one k-point, searched from several starting structures in PBEsol, corrected for its size, and set against HSE06's band edges", "program": "VASP 6.6.1, with our DFT code for the band edges and the permittivity, and pydefect 0.10.1 for the correction", "known_error": "Seven anion vacancies' levels were 0.6 eV from measured ones on average; formation energies were 0.5 eV off for Schottky and Frenkel pairs, nearly all in halides, and a like calculation of neutral oxygen vacancies was 0.8 eV off."}, "notes": ["The remaining notes are on the crystal's structure and ground state.", "The gap in r²SCAN is typically 20 to 30% too narrow, by our tests."], "caution": "Some of these results are doubtful; see the notes after them.", "structure": {"cell": {"a": 6.934, "b": 8.154, "c": 9.764, "alpha": 85.05, "beta": 73.61, "gamma": 73.7}, "sites": [["Ba", "2i", 0.0485, 0.0545, 0.1945], ["Ba", "2i", 0.1764, 0.5607, 0.1523], ["Ba", "2i", 0.3032, 0.2176, 0.4627], ["Al", "2i", 0.2607, 0.7221, 0.433], ["Al", "2i", 0.3338, 0.5581, 0.7323], ["Al", "2i", 0.414, 0.1848, 0.8057], ["Al", "2i", 0.4339, 0.8225, 0.9112], ["O", "2i", 0.0386, 0.7902, 0.371], ["O", "2i", 0.2044, 0.6995, 0.6196], ["O", "2i", 0.2317, 0.382, 0.7913], ["O", "2i", 0.2809, 0.0292, 0.8796], ["O", "2i", 0.2953, 0.6813, 0.8825], ["O", "2i", 0.3101, 0.2308, 0.1939], ["O", "2i", 0.3985, 0.5183, 0.3546], ["O", "2i", 0.4162, 0.7982, 0.0947], ["O", "2i", 0.4236, 0.8656, 0.3731]], "relaxed_in": "r²SCAN", "starting_structure": "a guess, made by putting other elements into another crystal's structure, and relaxing or resizing it with learned potentials"}, "values": {"host_band_gap_eV": 5.42, "stable_charges": [2, 1, 0], "further_charges_may_be_stable": true, "transition_levels": [{"charges": "+2/+1", "above_valence_band_eV": 3.3, "below_conduction_band_eV": 2.12}, {"charges": "+1/0", "above_valence_band_eV": 3.62, "below_conduction_band_eV": 1.79}], "formation_energy_with_fermi_level_at_valence_band_top_eV": {"+2": -6.18, "+1": -2.88, "0": 0.75}, "formation_energy_with_fermi_level_in_mid_gap_eV": -0.76, "growth_for_these_energies": {"favours_the_defect": "most", "chemical_potentials_from_elements_at_0_K_eV": {"O": -5.59}, "in_equilibrium_with": ["solid Ba₄Al₅ from the Materials Project", "solid Ba₇Al₁₀ from the Materials Project"]}, "opposite_growth": {"chemical_potentials_from_elements_at_0_K_eV": {"O": -1.1}, "in_equilibrium_with": ["O₂ gas at 1000 K and 1 bar"], "adds_to_formation_energy_eV": 4.49}, "unpaired_electrons": {"+2": 0, "+1": 1, "0": 0}, "capture_of_a_carrier": {"charge_before": 1, "captures": "hole", "zero_phonon_line_eV": 3.3, "relaxation_energy_eV": 2.37, "mean_phonon_energy_meV": 40, "huang_rhys_factor": 58.7, "classical_barrier_to_nonradiative_capture_eV": 0.09, "emission_peak_if_radiative_eV": 0.93, "emission_width_at_300_K_eV": 0.9}}, "ground_state": {"method": "r²SCAN", "program": "our DFT code", "energy_above_hull_meV_per_atom": 0, "magnetic_order": "none"}, "notes_on_the_results": {"notes": ["Charges from +2 to 0 were calculated, in a supercell of 96 atoms whose images lie 12.1 Å apart. There, at one mean-value k-point, away from Γ, VASP relaxed eight defect structures with PBEsol, and then, with r²SCAN, the best at each charge that the defect held. A relaxation stops, often at its first step in the second functional, once it is predicted to gain under 4 meV more in the first or 8 meV in the second, and that gain is counted. One that runs out of steps may have up to 50 meV left. The size correction (after Kumagai and Oba) uses a static permittivity of 8.7 to 10.1 by axis. Of three sites it is on the one that is lowest at a charge of +2, by 1.11 and 1.93 eV in PBEsol. Its other charges were started only there, and on another site its levels may differ. Of the nine sites that O has, only three were calculated.", "Aligned by the mean electrostatic potential, HSE06's valence-band top lies 0.78 eV below r²SCAN's, and its conduction-band bottom 0.24 eV above r²SCAN's, whose gap is 4.40 eV with the supercell's settings. Unless it is said below, a deep level stays put while those edges move, so its depth changes by that edge's shift.", "At a charge of +2, its nearest Al (at first 1.74 Å away) moves about 0.9 Å outwards. At a charge of +1, with one unpaired electron and 68% of the atoms' spin on one Al, one Ba and two O, its nearest Al (at first 1.74 Å away) moves about 0.05 Å outwards. At a charge of 0, its nearest Al (at first 1.74 Å away) moves about 0.1 Å inwards.", "At a charge of +1 the defect can capture a hole from the valence-band top, which frees 3.30 eV. The atoms then move, by 8.8 amu^½ Å in mass-weighted distance, and give 2.37 eV to phonons, so the emission peaks at 0.93 eV. Of that relaxation, 0.47 eV is the correction for the cell's size, mostly for the ions' polarisation beyond it. The motion and its forces are only those within the cell. By the forces that set off that motion, the phonons' mean energy is 40 meV, and so the Huang–Rhys factor is 59. That makes the band 0.73 eV wide at half its height in the cold, and 0.90 eV at 300 K. The two states' parabolas cross 0.09 eV up, which is the classical barrier to capture without light. Any error in HSE06's gap passes into these energies. Stiff modes rule the phonons' mean energy, so the Huang–Rhys factor is a lower bound. The hole is taken from its band's edge, though by this method it first traps itself in this crystal, by 0.79 eV, which would lower the zero-phonon line by as much. In our tests in GaN, this method's emission peaks were 0.15 to 0.9 eV too low.", "No run was made at a negative charge, since the search stops where PBEsol shows no level of the defect's own for more electrons, so such a state isn't ruled out.", "O₂ is taken as no richer than at 1000 K and 1 bar, and all else is at 0 K. With the Fermi level less than 3.09 eV above the valence-band top its energy is below zero, so it would form until it had pushed the Fermi level back.", "HSE06 often makes so wide a gap too narrow, by a few tenths of an eV or, in the widest, by over 2 eV, so levels may lie further from one edge or both than is given, and one just inside the true gap may be missed. The edges' error also passes into the formation energies of charged states, and of those with a shallow or localised carrier."]}, "run_times": {"this_property": ["Our DFT code, r²SCAN single point (32 atoms, 24 k-points): 9 s on 16 vCPUs (AMD EPYC).", "Our DFT code, HSE06 single point with band energies (32 atoms, 12 k-points, bands at 1 k-point): 2.8 min on 16 vCPUs (AMD EPYC).", "Our DFT code, r²SCAN single point with band energies (32 atoms, 48 k-points, bands at 4 k-points): 15 s on 16 vCPUs (AMD EPYC).", "Our DFT code, r²SCAN DFPT Γ-point phonons, permittivity and Born charges with their ground state (32 atoms, 24 k-points, further k-points of its own for the field's response): 89 s on 16 vCPUs (AMD EPYC).", "pydefect, finite-size charge corrections, 10 runs: 2 to 3 s each on 4 vCPUs, summing to 24 s.", "Its runs, timed or not, include those on the perfect crystal, and any on an element, but not those behind its hull of competing phases."]}}